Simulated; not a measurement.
{"formula": "Na4TiO4", "space_group": "P-1", "property": "spin–orbit splittings at the band edges", "method": {"name": "r²SCAN with spin–orbit coupling", "program": "dft", "known_error": "In our tests on 11 semiconductors with no atom heavier than tellurium, r²SCAN's split-off energies were typically 5% under the measured ones (in Carrier and Wei, arXiv:cond-mat/0403409), while its gaps are usually too narrow, and its spin splittings have had only one test against measurement (Sakano et al., arXiv:1205.3005)."}, "notes": ["The bands, and so the gap, were made self-consistent with spin–orbit coupling, with no atom moved.", "The crystal has an inversion, which with time reversal keeps every level twofold, so no band's spins are split.", "Coordinates of k are in the reciprocal axes of the conventional cell.", "The remaining notes are on the crystal's structure and ground state.", "In a wide-gap oxide of Ti, V, Nb, Ta, Mo or W, the gap in r²SCAN is typically 0 to 15% below the measured edge of absorption, by our tests."], "caution": "The crystal's structure or ground state is in some doubt; see the notes after the results.", "values": {"r²SCAN_gap_without_the_coupling_eV": 3.98, "r²SCAN_gap_with_the_coupling_eV": 3.98, "valence_top_at": "near k = (0.5, 0.58, 0.25)", "conduction_bottom_at": "Γ", "valence_spin_splitting_meV": 0, "valence_spin_splitting_coefficient_α_eV_Å": 0, "conduction_spin_splitting_meV": 0, "conduction_spin_splitting_coefficient_α_eV_Å": 0}, "structure": {"cell": {"a": 5.728, "b": 5.74, "c": 8.65, "alpha": 81.75, "beta": 71.49, "gamma": 68.33}, "sites": [["Na", "2i", 0.0207, 0.266, 0.4351], ["Na", "2i", 0.1098, 0.7266, 0.1845], ["Na", "2i", 0.2583, 0.2424, 0.0114], ["Na", "2i", 0.4444, 0.2428, 0.6013], ["Ti", "2i", 0.342, 0.72, 0.7579], ["O", "2i", 0.1358, 0.5259, 0.8046], ["O", "2i", 0.2055, 0.9759, 0.6232], ["O", "2i", 0.3336, 0.4719, 0.3643], ["O", "2i", 0.3501, 0.842, 0.9374]], "relaxed_in": "r²SCAN", "starting_structure": "a calculated one from the Materials Project"}, "ground_state": {"method": "r²SCAN", "program": "dft", "energy_above_hull_meV_per_atom": 0, "magnetic_order": "none"}, "notes_on_the_results": {"notes": ["Without the coupling, neither edge is a threefold level that lies clear of the other bands, so no split-off energy is given.", "The remaining notes are on the crystal's structure and ground state.", "Learned potentials relaxed some other structures of this formula and put them higher, and DFT didn't calculate them, so one may still be lower."]}, "run_times": {"this_property": ["r²SCAN+SOC single point with band energies (18 atoms, 40 k-points, with a search for the band edges over many further k-points): 15 s on 16 vCPUs (AMD EPYC)."]}}